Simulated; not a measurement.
{"formula": "Ba3Fe2PtO9", "space_group": "P6_3mc", "property": "relaxed structure and formation energy", "method": {"name": "r²SCAN", "program": "dft", "known_error": "On oxides and halides in our tests, it missed measured formation enthalpies by 0.07 eV per atom and volumes by 1% on average. Its competing phases and elements may have used any of our builds. Put on one zero, their energies agreed within 0.13 meV per atom in nine of ten, but about one magnetic run in fifty ended in another state."}, "notes": ["A learned potential took the relaxation's first steps, and DFT finished it. No distortion of lower symmetry was looked for, except any that an order of spins or orbitals brings, so the crystal may be unstable against one.", "The values with spin–orbit coupling rest on a further run, with no atom moved and the spins started along c. All the others leave it out.", "The hull is built from a list of measured and predicted phases of these elements, in the same method. Most of those were relaxed by a learned potential and then loosely by DFT, which in a few left the potential's cell as it was.", "In our tests the cohesive energies of 22 transition metals missed by 0.4 eV per atom on average, and a compound carries its elements' errors in proportion.", "A label such as Ba1 counts that element's sites, in the structure's order.", "Our list of phases has no other structure of this formula, so none was compared.", "With spin–orbit coupling a gap in r²SCAN is usually too narrow, so it needn't be nearer the real one than the gap without.", "r²SCAN can choose the wrong magnetic order, or give one to a crystal that really has none."], "caution": "Some of these results are doubtful; see the notes after them.", "structure": {"cell": {"a": 5.688, "c": 14.069}, "sites": [["Ba", "2a", 0, 0, 0], ["Ba", "2b", "1/3", "2/3", 0.1594], ["Ba", "2b", "1/3", "2/3", 0.8368], ["Fe", "2a", 0, 0, 0.253], ["Fe", "2b", "1/3", "2/3", 0.5973], ["Pt", "2b", "1/3", "2/3", 0.4068], ["O", "6c", 0.1656, 0.8344, 0.3237], ["O", "6c", 0.175, 0.825, 0.6628], ["O", "6c", 0.4818, 0.5182, 0.5026]], "relaxed_in": "r²SCAN", "before_relaxation": {"source": "a guess, made by putting other elements into another crystal's structure, and relaxing or resizing it with learned potentials", "space_group": "P6_3mc", "cell": {"a": 5.7, "c": 14.086}, "sites": [["Ba", "2a", 0, 0, 0], ["Ba", "2b", "1/3", "2/3", 0.154], ["Ba", "2b", "1/3", "2/3", 0.8329], ["Fe", "2a", 0, 0, 0.2485], ["Fe", "2b", "1/3", "2/3", 0.5936], ["Pt", "2b", "1/3", "2/3", 0.4021], ["O", "6c", 0.1646, 0.8354, 0.3203], ["O", "6c", 0.1731, 0.8269, 0.6599], ["O", "6c", 0.4818, 0.5182, 0.498]]}}, "values": {"formation_energy_eV_per_atom": -2.085, "energy_above_hull_meV_per_atom": 2, "cohesive_energy_eV_per_atom": 5.2, "band_gap_eV": 0.95, "gap_is_direct": true, "least_direct_gap_eV": 0.95, "density_g_per_cm3": 7.27, "volume_Å3_per_atom": 13.14, "magnetic_order": "antiferromagnetic", "kind_of_order_is_decided_in_this_method": true, "net_moment_μB_per_formula_unit": 0.0, "formation_energy_with_spin_orbit_eV_per_atom": -2.092, "band_gap_with_spin_orbit_eV": 0.8, "dimensions_of_bonding": 3, "is_polar": true, "nearest_neighbours_Å": {"Fe–O": 1.81, "Pt–O": 1.99, "Ba–O": 2.84}, "neighbours": {"Ba1 and Ba3": "12 O at 2.85 to 2.97 Å", "Ba2": "12 O (3 at 2.84, 6 at 2.85 and 3 at 2.86 Å) [BaO₁₂ cuboctahedron]", "Fe1": "6 O (3 at 1.91 and 3 at 2.14 Å) [FeO₆ octahedron, uneven bonds, angles 88 to 95°]", "Fe2": "6 O (3 at 1.81 and 3 at 1.98 Å) [FeO₆ octahedron, angles 80 to 96°]", "Pt": "6 O (3 at 1.99 and 3 at 2.02 Å) [PtO₆ octahedron, angles 79 to 95°]", "O1 and O3": "1 Fe at 1.91 to 1.98 Å, 1 Pt at 1.99 to 2.02 Å (Fe–O–Pt 85 to 176°) and 4 Ba at 2.84 to 2.97 Å", "O2": "2 Fe at 1.81 and 2.14 Å (174° apart) and 4 Ba (2 at 2.85, 1 at 2.87 and 1 at 2.90 Å)"}, "shortest_distances_of_other_pairs_Å": {"Fe–Pt": 2.68, "Ba–Fe": 3.37, "Ba–Pt": 3.43, "Fe–Fe": 3.95, "Ba–Ba": 3.98}, "lowest_mixture_of_other_formulas": [{"formula": "BaFeO3", "space_group": "R3m", "share_of_atoms": 0.667, "formation_energy_eV_per_atom": -2.263}, {"formula": "BaPtO3", "space_group": "P6_3cm", "share_of_atoms": 0.333, "formation_energy_eV_per_atom": -1.738, "structure_is_by_analogy": true}], "energy_above_that_mixture_meV_per_atom": 2}, "notes_on_the_results": {"notes": ["Through its 12 O, Ba1 shares faces with 6 Ba, 5 Fe and 3 Pt, and corners with 12 Ba. Through its 12 O, Ba2 shares faces with 7 Ba, 6 Fe and 1 Pt, and corners with 9 Ba and 3 Pt. Through its 12 O, Ba3 shares faces with 7 Ba, 4 Fe and 3 Pt, and corners with 9 Ba and 3 Fe. Through its 6 O, Fe1 shares faces with 8 Ba, and corners with 3 Fe (Fe–O–Fe 174°) and 3 Pt. Through its 6 O, Fe2 shares faces with 7 Ba and 1 Pt, and corners with 3 Ba and 3 Fe (Fe–O–Fe 174°). Through its 6 O, Pt shares faces with 7 Ba and 1 Fe, and corners with 3 Ba and 3 Fe.", "The formation energy is relative to bcc Ba, ferromagnetic bcc Fe, fcc Pt and O₂ molecules.", "The relaxed crystal is itself among the listed phases, one built by analogy with a form of Ba₃Fe₂TiO₉.", "The band gap is direct, at L.", "Its band edges weren't searched for again with spin–orbit coupling, so its gap with that may be too wide.", "Without a U, the gap in r²SCAN of a compound with moments on an open d shell can be several times too narrow."]}, "run_times": {"relaxation_and_ground_state": ["The learned potential PET-OMat, first guess at the structure, which DFT may not use (30 atoms): 14 s on 4 vCPUs (AMD EPYC).", "r²SCAN single point, 4 runs (30 atoms): from 28 s (50 k-points, light settings) to 54 s (32 k-points, spin-polarised) on 4 vCPUs (Intel Xeon), summing to 3.0 min.", "r²SCAN single point, 20 runs (spin-polarised): from 10 s (30 atoms, 50 k-points, light settings) to 3.6 min (120 atoms, 24 k-points, light settings) on 16 vCPUs (Intel Xeon), summing to 21 min.", "r²SCAN relaxation, 2 runs (30 atoms, spin-polarised): 35 s (50 k-points, 8 steps) and 2.3 min (147 k-points, 9 steps) on 16 vCPUs (Intel Xeon).", "r²SCAN single point with band energies, 4 runs (30 atoms, spin-polarised): from 37 s (50 k-points, bands at 9 k-points) to 82 s (147 k-points, bands at 58 k-points) on 16 vCPUs (Intel Xeon), summing to 4.2 min.", "r²SCAN+SOC single point with band energies (30 atoms, 50 k-points, bands at 9 k-points): 95 s on 16 vCPUs (Intel Xeon).", "Together these used 8.1 vCPU-hours."]}}